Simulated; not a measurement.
{"formula": "Yb2Ni7", "space_group": "R-3m", "property": "Bader charges", "method": {"name": "r²SCAN, with Bader's analysis of the density", "program": "our DFT code", "known_error": "In our tests on over 100 crystals, our DFT code's and VASP's mean charges of an element differed by 0.01 e in the median, and by about 0.3 e at most, in perchlorates, where our DFT code's match a calculation with all the electrons."}, "notes": ["Sites are numbered by element in the order of the structure's list, and are given only where an element's atoms differ by 0.05 e or more.", "A Bader charge is not an oxidation state: in a salt it's usually smaller, and in an alloy it also counts how the atoms share the space.", "Our own script averages the atoms' charges, and gives any maximum of the density on a bond between two like atoms of a non-metal or metalloid to those atoms.", "Electrons between the atoms, as in an electride, count as an atom's unless the density has a maximum there.", "The values leave out spin–orbit coupling.", "The remaining notes are on the crystal's structure and ground state.", "r²SCAN binds trivalent Yb too weakly, by about 0.6 eV for each Yb atom beyond its usual error, and divalent YbCl₂ by 0.4, in our tests against measurement. It also puts Yb's filled 4f levels too high, which narrows the gap of a compound of divalent Yb or closes it.", "r²SCAN can give a metal moments that are too large, or that the real one lacks, and can choose the wrong order."], "caution": "The crystal's structure or ground state is in some doubt; see the notes after the results.", "values": {"mean_charges_e": {"Yb": 1.39, "Ni": -0.4}, "charges_of_unlike_sites_e": {"Yb1": 1.29, "Yb2": 1.49, "Ni1": -0.59, "Ni2": -0.29, "Ni3": -0.31, "Ni4": -0.33, "Ni5": -0.46}, "mean_basin_volumes_Å3": {"Yb": 14.4, "Ni": 13.4}}, "structure": {"cell": {"a": 4.881, "c": 35.623}, "sites": [["Yb", "6c", 0, 0, 0.3518], ["Yb", "6c", 0, 0, 0.4486], ["Ni", "3a", 0, 0, 0], ["Ni", "6c", 0, 0, 0.1119], ["Ni", "6c", 0, 0, 0.2218], ["Ni", "9d", 0.5, 0, 0.5], ["Ni", "18h", 0.1665, 0.8335, 0.724]], "relaxed_in": "r²SCAN", "starting_structure": "a calculated one from the Materials Project"}, "ground_state": {"method": "r²SCAN", "program": "our DFT code", "energy_above_hull_meV_per_atom": 0, "magnetic_order": "ferromagnetic", "kind_of_order_is_decided_in_this_method": false}, "notes_on_the_results": {"notes": ["The remaining notes are on the crystal's structure and ground state.", "The magnetic order is undecided, since the lowest states are too close to rank with confidence.", "Spin–orbit coupling takes the ground state's density of states at the Fermi level from 1.67 to 2.20 per eV per atom. So large a change may come from a sharp peak, and is then unreliable."]}, "run_times": {"this_property": ["Our DFT code, r²SCAN single point with Bader charges, with its SCF unconverged (18 atoms, 432 k-points, spin-polarised): 3.1 min on 16 vCPUs (AMD EPYC).", "Our DFT code, r²SCAN single point with Bader charges (18 atoms, 432 k-points, spin-polarised): 8.3 min on 32 vCPUs (AMD EPYC).", "Together these used 5.3 vCPU-hours."]}}